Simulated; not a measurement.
{"formula": "RbMgGaF6", "space_group": "Imma", "property": "Bader charges", "method": {"name": "r²SCAN, with Bader's analysis of the density", "program": "our DFT code", "known_error": "In our tests on over 100 crystals, our DFT code's and VASP's mean charges of an element differed by 0.01 e in the median, and by about 0.3 e at most, in perchlorates, where our DFT code's match a calculation with all the electrons."}, "notes": ["Sites are numbered by element in the order of the structure's list, and are given only where an element's atoms differ by 0.05 e or more.", "A Bader charge is not an oxidation state: in a salt it's usually smaller, and in an alloy it also counts how the atoms share the space.", "Our own script averages the atoms' charges, and gives any maximum of the density on a bond between two like atoms of a non-metal or metalloid to those atoms.", "The remaining notes are on the crystal's structure and ground state.", "The gap of a halide in r²SCAN is typically 25 to 35% too narrow, by our tests."], "values": {"mean_charges_e": {"Rb": 0.94, "Mg": 1.8, "Ga": 2.21, "F": -0.83}, "charges_of_unlike_sites_e": {"F1": -0.89, "F2": -0.78, "F3": -0.82}, "mean_basin_volumes_Å3": {"Rb": 29.7, "Mg": 4.4, "Ga": 6.3, "F": 15.0}}, "structure": {"cell": {"a": 7.149, "b": 7.233, "c": 10.163}, "sites": [["Rb", "4e", 0, 0.25, 0.6093], ["Mg", "4c", 0.25, 0.25, 0.25], ["Ga", "4a", 0, 0, 0], ["F", "4e", 0, 0.25, 0.3236], ["F", "4e", 0, 0.25, 0.9352], ["F", "16j", 0.1882, 0.0508, 0.1222]], "relaxed_in": "r²SCAN", "starting_structure": "a calculated one from the Alexandria database"}, "ground_state": {"method": "r²SCAN", "program": "our DFT code", "energy_above_hull_meV_per_atom": 0, "magnetic_order": "none"}, "run_times": {"this_property": ["Our DFT code, r²SCAN single point with Bader charges (18 atoms, 144 k-points): 35 s on 4 vCPUs (Intel Xeon)."]}}